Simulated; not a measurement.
{"series": "Selective deposition: a molecule's loss from a layer of BuPO₃H₂ [butylphosphonic acid] on bare Cu(111), by each co-reactant", "what_changes": "the co-reactant", "about": "These values are gathered from the members' own records, and the series may have further members that aren't given here. A pair of members is compared in the methods that have both. The methods disagree on it if two put it in opposite orders, each by more than any stated margin, and it's otherwise too close to tell if one is within that margin. Signs are counted likewise. A percentage is null where the mean size is within the margin. Agreement between methods doesn't show that they're right.", "quantities": [{"quantity": "the energy of the fastest reaction's top, from the reactants, in eV", "methods_and_checks": ["Each member is the first loss from one small, full layer, of a molecule from its better-held half (or of the nearest pairs, for a disulfide). A molecule's going back as it came is left out of the losses by heat. Which sorts were searched depends on what lies near those molecules, such as a proton of the face's, so a difference between members may be their packings' doing. A lower path, or another reaction altogether, may exist. Plane-wave PAW DFT on slabs in the DFT code. Learned potentials proposed the structures, r²SCAN+rVV10 converged them, and any other method is a single point on those. Energies have no zero-point terms. The fastest of the searched reactions is taken for each member, by transition-state theory at 250 °C and 10 Pa, so its sort can change along the series. No rate can exceed the gas's collisions with a site. A star marks what is bound to the surface, and an amorphous face is one small patch, whose sites may not be typical. A product can fall back until its by-product leaves, or until a further step uses it up, which is assumed to take a second. An H atom that splits off an arriving molecule on a metal is assumed not to return. This method's transition states missed our check against measurements: r²SCAN+rVV10 put 18 of 19, mostly of small molecules on silicon and metals, lower against the gas than experiments do, and was off by 0.38 eV on average (76% of their mean size, or 3.7 decades in a rate at 250 °C), and rev-vdW-DF2 by 0.30 eV (59%). A second check judged r²SCAN+rVV10's mean errors by pass marks that we fixed beforehand. Its measurements are mostly of small molecules, and its desorptions mostly of weakly bound ones, near 200 K. The 55 free-energy barriers to desorption from metals were 22% off, mostly too high, which passes, but is no better than guessing one value for all (rev-vdW-DF2 was 30% off, mostly too low, and misses). Without Au and Ag r²SCAN+rVV10's error is 32%, which would miss. The 31 on bare oxides and graphite were 18% off, which passes (rev-vdW-DF2 was 29% off, and misses). The 20 prefactors of desorption were 1.5 decades off, mostly too high, which only just passes, but is no better than guessing one value for all. The 16 free-energy barriers to a first reaction on metals were 26% off, mostly too low, which misses (rev-vdW-DF2 was 26% off, mostly too low, and misses). The 14 free-energy barriers to a layer's decomposition on metals were 51% off, mostly too high, which misses, and is no better than guessing one value for all (rev-vdW-DF2 was 50% off, and misses). The worst was four times too high, in a perfect layer that left its fragments no free site, and 3 more layers gave no value. The 10 chances that a precursor reacts at a collision were 4.2 decades off, too high in 8, which misses, and is no better than guessing one value for all (rev-vdW-DF2 was 4.0 decades off, too high in 8, and misses). About half of those references are our estimates from the dose that saturates a face, whereas the calculation is for its best site. The 12 chances that H₂ or CH₄ reacts at a collision with a metal were 1.6 decades off, too high in 12, which passes (rev-vdW-DF2 was 1.0 decades off, too high in 10, and passes). The 43 full layers' densities were 27% off, which misses. On metals the outcome was right for 42 of 43 molecules that react on heating, and 18 of 27 that leave whole, which misses. Another 5 of its slowest cases hadn't ended. No rate was checked for a precursor of Mo, Ru or Hf, on a native oxide, or for any precursor on a layer. These are calculated steps on ideal slabs, and no forecast of whether or where a film grows, even where the methods agree. A rule that we built on such steps called 22 of 50 published cases of selective deposition rightly (44%), where always saying “no selectivity” gets 25."], "members": [{"member": "H₂ [hydrogen]", "note": "C₄H₁₀O₃P* + H₂ → BuPO₃H₂ + H*. Its saddle is very loose, or another motion's. In r²SCAN+rVV10 its products lie 0.74 eV above that top, which can matter more to its rate. Its cell is the wider one. The face has rearranged under the bound molecule, in that 3 of its Cu–O bonds parted. The binding includes that, and no barrier to it was searched for. The layer is crowded, in that its weakest molecule gains 0.6 eV less than a lone one in r²SCAN+rVV10. Any one molecule's loss can relieve that, so a fast loss may only thin the layer. ", "r²SCAN+rVV10": 0.9, "rev-vdW-DF2": 0.96, "optB88-vdW": 0.97}, {"member": "H₂O [water]", "note": "C₄H₁₀O₃P* + H₂O → BuPO₃H₂ + OH*. In r²SCAN+rVV10 its products lie 1.16 eV above that top, which can matter more to its rate. Its cell is the wider one. The face has rearranged under the bound molecule, in that 2 of its Cu–O bonds parted. The binding includes that, and no barrier to it was searched for. The layer is crowded, in that its weakest molecule gains 0.6 eV less than a lone one in r²SCAN+rVV10. Any one molecule's loss can relieve that, so a fast loss may only thin the layer. ", "r²SCAN+rVV10": 0.55, "rev-vdW-DF2": 0.73, "optB88-vdW": 0.71}], "agreement": {"margin": 0.03, "all methods": {"on_each_member's_sign": {"agree": 2, "disagree": 0}, "on_each_pair's_order": {"agree": 1, "disagree": 0}}, "rev-vdW-DF2 against r²SCAN+rVV10": {"on_each_member's_sign": {"agree": 2, "disagree": 0}, "on_each_pair's_order": {"agree": 1, "disagree": 0}, "mean_difference": 0.12, "mean_absolute_difference_as_percent_of_the_mean_size": 16.6, "mean_absolute_difference_in_changes_between_members_as_percent_of_their_mean_size": 34.3}, "optB88-vdW against r²SCAN+rVV10": {"on_each_member's_sign": {"agree": 2, "disagree": 0}, "on_each_pair's_order": {"agree": 1, "disagree": 0}, "mean_difference": 0.115, "mean_absolute_difference_as_percent_of_the_mean_size": 15.9, "mean_absolute_difference_in_changes_between_members_as_percent_of_their_mean_size": 25.7}}}, {"quantity": "the fastest reaction's barrier from the bound molecule, in eV", "methods_and_checks": ["Each member is the first loss from one small, full layer, of a molecule from its better-held half (or of the nearest pairs, for a disulfide). A molecule's going back as it came is left out of the losses by heat. Which sorts were searched depends on what lies near those molecules, such as a proton of the face's, so a difference between members may be their packings' doing. A lower path, or another reaction altogether, may exist. Plane-wave PAW DFT on slabs in the DFT code. Learned potentials proposed the structures, r²SCAN+rVV10 converged them, and any other method is a single point on those. Energies have no zero-point terms. The fastest of the searched reactions is taken for each member, by transition-state theory at 250 °C and 10 Pa, so its sort can change along the series. No rate can exceed the gas's collisions with a site. A star marks what is bound to the surface, and an amorphous face is one small patch, whose sites may not be typical. A product can fall back until its by-product leaves, or until a further step uses it up, which is assumed to take a second. An H atom that splits off an arriving molecule on a metal is assumed not to return. This method's transition states missed our check against measurements: r²SCAN+rVV10 put 18 of 19, mostly of small molecules on silicon and metals, lower against the gas than experiments do, and was off by 0.38 eV on average (76% of their mean size, or 3.7 decades in a rate at 250 °C), and rev-vdW-DF2 by 0.30 eV (59%). A second check judged r²SCAN+rVV10's mean errors by pass marks that we fixed beforehand. Its measurements are mostly of small molecules, and its desorptions mostly of weakly bound ones, near 200 K. The 55 free-energy barriers to desorption from metals were 22% off, mostly too high, which passes, but is no better than guessing one value for all (rev-vdW-DF2 was 30% off, mostly too low, and misses). Without Au and Ag r²SCAN+rVV10's error is 32%, which would miss. The 31 on bare oxides and graphite were 18% off, which passes (rev-vdW-DF2 was 29% off, and misses). The 20 prefactors of desorption were 1.5 decades off, mostly too high, which only just passes, but is no better than guessing one value for all. The 16 free-energy barriers to a first reaction on metals were 26% off, mostly too low, which misses (rev-vdW-DF2 was 26% off, mostly too low, and misses). The 14 free-energy barriers to a layer's decomposition on metals were 51% off, mostly too high, which misses, and is no better than guessing one value for all (rev-vdW-DF2 was 50% off, and misses). The worst was four times too high, in a perfect layer that left its fragments no free site, and 3 more layers gave no value. The 10 chances that a precursor reacts at a collision were 4.2 decades off, too high in 8, which misses, and is no better than guessing one value for all (rev-vdW-DF2 was 4.0 decades off, too high in 8, and misses). About half of those references are our estimates from the dose that saturates a face, whereas the calculation is for its best site. The 12 chances that H₂ or CH₄ reacts at a collision with a metal were 1.6 decades off, too high in 12, which passes (rev-vdW-DF2 was 1.0 decades off, too high in 10, and passes). The 43 full layers' densities were 27% off, which misses. On metals the outcome was right for 42 of 43 molecules that react on heating, and 18 of 27 that leave whole, which misses. Another 5 of its slowest cases hadn't ended. No rate was checked for a precursor of Mo, Ru or Hf, on a native oxide, or for any precursor on a layer. These are calculated steps on ideal slabs, and no forecast of whether or where a film grows, even where the methods agree. A rule that we built on such steps called 22 of 50 published cases of selective deposition rightly (44%), where always saying “no selectivity” gets 25."], "members": [{"member": "H₂ [hydrogen]", "note": "C₄H₁₀O₃P* + H₂ → BuPO₃H₂ + H*. Its saddle is very loose, or another motion's. In r²SCAN+rVV10 its products lie 0.74 eV above that top, which can matter more to its rate. Its cell is the wider one. The face has rearranged under the bound molecule, in that 3 of its Cu–O bonds parted. The binding includes that, and no barrier to it was searched for. The layer is crowded, in that its weakest molecule gains 0.6 eV less than a lone one in r²SCAN+rVV10. Any one molecule's loss can relieve that, so a fast loss may only thin the layer. ", "r²SCAN+rVV10": 0.92, "rev-vdW-DF2": 1.0, "optB88-vdW": 1.02}, {"member": "H₂O [water]", "note": "C₄H₁₀O₃P* + H₂O → BuPO₃H₂ + OH*. In r²SCAN+rVV10 its products lie 1.16 eV above that top, which can matter more to its rate. Its cell is the wider one. The face has rearranged under the bound molecule, in that 2 of its Cu–O bonds parted. The binding includes that, and no barrier to it was searched for. The layer is crowded, in that its weakest molecule gains 0.6 eV less than a lone one in r²SCAN+rVV10. Any one molecule's loss can relieve that, so a fast loss may only thin the layer. ", "r²SCAN+rVV10": 0.74, "rev-vdW-DF2": 0.67, "optB88-vdW": 0.68}], "agreement": {"margin": 0.03, "all methods": {"on_each_member's_sign": {"agree": 2, "disagree": 0}, "on_each_pair's_order": {"agree": 1, "disagree": 0}}, "rev-vdW-DF2 against r²SCAN+rVV10": {"on_each_member's_sign": {"agree": 2, "disagree": 0}, "on_each_pair's_order": {"agree": 1, "disagree": 0}, "mean_difference": 0.005, "mean_absolute_difference_as_percent_of_the_mean_size": 9.0, "mean_absolute_difference_in_changes_between_members_as_percent_of_their_mean_size": 83.3}, "optB88-vdW against r²SCAN+rVV10": {"on_each_member's_sign": {"agree": 2, "disagree": 0}, "on_each_pair's_order": {"agree": 1, "disagree": 0}, "mean_difference": 0.02, "mean_absolute_difference_as_percent_of_the_mean_size": 9.6, "mean_absolute_difference_in_changes_between_members_as_percent_of_their_mean_size": 88.9}}}, {"quantity": "the fastest reaction's effective free-energy barrier G at 250 °C and 10 Pa, in eV, such that its rate for a site is (kT/h) exp(−G/kT)", "methods_and_checks": ["Each member is the first loss from one small, full layer, of a molecule from its better-held half (or of the nearest pairs, for a disulfide). A molecule's going back as it came is left out of the losses by heat. Which sorts were searched depends on what lies near those molecules, such as a proton of the face's, so a difference between members may be their packings' doing. A lower path, or another reaction altogether, may exist. Plane-wave PAW DFT on slabs in the DFT code. Learned potentials proposed the structures, r²SCAN+rVV10 converged them, and any other method is a single point on those. Energies have no zero-point terms. The fastest of the searched reactions is taken for each member, by transition-state theory at 250 °C and 10 Pa, so its sort can change along the series. No rate can exceed the gas's collisions with a site. A star marks what is bound to the surface, and an amorphous face is one small patch, whose sites may not be typical. A product can fall back until its by-product leaves, or until a further step uses it up, which is assumed to take a second. An H atom that splits off an arriving molecule on a metal is assumed not to return. This method's transition states missed our check against measurements: r²SCAN+rVV10 put 18 of 19, mostly of small molecules on silicon and metals, lower against the gas than experiments do, and was off by 0.38 eV on average (76% of their mean size, or 3.7 decades in a rate at 250 °C), and rev-vdW-DF2 by 0.30 eV (59%). A second check judged r²SCAN+rVV10's mean errors by pass marks that we fixed beforehand. Its measurements are mostly of small molecules, and its desorptions mostly of weakly bound ones, near 200 K. The 55 free-energy barriers to desorption from metals were 22% off, mostly too high, which passes, but is no better than guessing one value for all (rev-vdW-DF2 was 30% off, mostly too low, and misses). Without Au and Ag r²SCAN+rVV10's error is 32%, which would miss. The 31 on bare oxides and graphite were 18% off, which passes (rev-vdW-DF2 was 29% off, and misses). The 20 prefactors of desorption were 1.5 decades off, mostly too high, which only just passes, but is no better than guessing one value for all. The 16 free-energy barriers to a first reaction on metals were 26% off, mostly too low, which misses (rev-vdW-DF2 was 26% off, mostly too low, and misses). The 14 free-energy barriers to a layer's decomposition on metals were 51% off, mostly too high, which misses, and is no better than guessing one value for all (rev-vdW-DF2 was 50% off, and misses). The worst was four times too high, in a perfect layer that left its fragments no free site, and 3 more layers gave no value. The 10 chances that a precursor reacts at a collision were 4.2 decades off, too high in 8, which misses, and is no better than guessing one value for all (rev-vdW-DF2 was 4.0 decades off, too high in 8, and misses). About half of those references are our estimates from the dose that saturates a face, whereas the calculation is for its best site. The 12 chances that H₂ or CH₄ reacts at a collision with a metal were 1.6 decades off, too high in 12, which passes (rev-vdW-DF2 was 1.0 decades off, too high in 10, and passes). The 43 full layers' densities were 27% off, which misses. On metals the outcome was right for 42 of 43 molecules that react on heating, and 18 of 27 that leave whole, which misses. Another 5 of its slowest cases hadn't ended. No rate was checked for a precursor of Mo, Ru or Hf, on a native oxide, or for any precursor on a layer. These are calculated steps on ideal slabs, and no forecast of whether or where a film grows, even where the methods agree. A rule that we built on such steps called 22 of 50 published cases of selective deposition rightly (44%), where always saying “no selectivity” gets 25."], "members": [{"member": "H₂ [hydrogen]", "note": "C₄H₁₀O₃P* + H₂ → BuPO₃H₂ + H*. Its saddle is very loose, or another motion's. In r²SCAN+rVV10 its products lie 0.74 eV above that top, which can matter more to its rate. In r²SCAN+rVV10 that rate is 10^-6.8 s⁻¹. Its cell is the wider one. The face has rearranged under the bound molecule, in that 3 of its Cu–O bonds parted. The binding includes that, and no barrier to it was searched for. The layer is crowded, in that its weakest molecule gains 0.6 eV less than a lone one in r²SCAN+rVV10. Any one molecule's loss can relieve that, so a fast loss may only thin the layer. ", "r²SCAN+rVV10": 2.06, "rev-vdW-DF2": 2.12, "optB88-vdW": 2.13}, {"member": "H₂O [water]", "note": "C₄H₁₀O₃P* + H₂O → BuPO₃H₂ + OH*. In r²SCAN+rVV10 its products lie 1.16 eV above that top, which can matter more to its rate. In r²SCAN+rVV10 that rate is 10^-7.2 s⁻¹. Its cell is the wider one. The face has rearranged under the bound molecule, in that 2 of its Cu–O bonds parted. The binding includes that, and no barrier to it was searched for. The layer is crowded, in that its weakest molecule gains 0.6 eV less than a lone one in r²SCAN+rVV10. Any one molecule's loss can relieve that, so a fast loss may only thin the layer. ", "r²SCAN+rVV10": 2.1, "rev-vdW-DF2": 1.99, "optB88-vdW": 2.29}], "agreement": {"margin": 0.05, "all methods": {"on_each_member's_sign": {"agree": 2, "disagree": 0}, "on_each_pair's_order": {"agree": 0, "disagree": 1}}, "rev-vdW-DF2 against r²SCAN+rVV10": {"on_each_member's_sign": {"agree": 2, "disagree": 0}, "on_each_pair's_order": {"agree": 0, "disagree": 0, "too_close_to_tell": 1}, "mean_difference": -0.025, "mean_absolute_difference_as_percent_of_the_mean_size": 4.1, "mean_absolute_difference_in_changes_between_members_as_percent_of_their_mean_size": null}, "optB88-vdW against r²SCAN+rVV10": {"on_each_member's_sign": {"agree": 2, "disagree": 0}, "on_each_pair's_order": {"agree": 0, "disagree": 0, "too_close_to_tell": 1}, "mean_difference": 0.13, "mean_absolute_difference_as_percent_of_the_mean_size": 6.2, "mean_absolute_difference_in_changes_between_members_as_percent_of_their_mean_size": null}}}]}